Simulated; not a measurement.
{"formula": "Li2(OH)I", "space_group": "Pnma", "property": "point defect", "of": {"defect": "Cl on O's site"}, "method": {"name": "r²SCAN supercell at one k-point, searched from several starting structures in PBEsol, corrected for its size, and set against HSE06's band edges", "program": "VASP 6.6.1, with our DFT code for the band edges and the permittivity, and pydefect 0.10.1 for the correction"}, "notes": ["Charges from +1 to −1 were calculated, in a supercell of 80 atoms whose images lie 12.3 Å apart. There, at one mean-value k-point, away from Γ, VASP relaxed nine defect structures with PBEsol, and then, with r²SCAN, the best at each charge that the defect held. A relaxation stops, often at its first step in the second functional, once it is predicted to gain under 4 meV more in the first or 8 meV in the second, and that gain is counted. One that runs out of steps may have up to 50 meV left. The size correction (after Kumagai and Oba) uses a static permittivity of 4.3 to 5.0 by axis.", "The remaining notes are on the crystal's structure and ground state.", "The gap in r²SCAN is typically 20 to 30% too narrow, by our tests.", "With spin–orbit coupling a gap in r²SCAN is usually too narrow, so it needn't be nearer the real one than the gap without."], "caution": "Some of these results are doubtful; see the notes after them.", "structure": {"cell": {"a": 10.335, "b": 5.556, "c": 6.664}, "sites": [["Li", "8d", 0.1095, 0.0004, 0.061], ["O", "4c", 0.4804, 0.25, 0.4177], ["H", "4c", 0.4499, 0.25, 0.2804], ["I", "4c", 0.3258, 0.25, 0.9154]], "relaxed_in": "r²SCAN", "starting_structure": "a calculated one from the Materials Project"}, "values": {"host_band_gap_eV": 5.45, "stable_charges": [1, -1], "transition_levels": [{"charges": "+1/-1", "above_valence_band_eV": 2.9, "below_conduction_band_eV": 2.55}], "formation_energy_with_fermi_level_at_valence_band_top_eV": {"+1": 0.33, "0": 3.42, "-1": 6.13}, "formation_energy_with_fermi_level_in_mid_gap_eV": 3.06, "growth_for_these_energies": {"favours_the_defect": "most", "chemical_potentials_from_elements_at_0_K_eV": {"Cl": -2.42, "O": -2.62}, "in_equilibrium_with": ["H₂ gas at 1000 K and 1 bar", "solid LiI from the Materials Project", "solid LiCl from the Materials Project"]}, "capture_of_a_carrier": {"charge_before": 0, "captures": "electron", "zero_phonon_line_eV": 2.75, "relaxation_energy_eV": 2.12, "mean_phonon_energy_meV": null, "huang_rhys_factor": null, "classical_barrier_to_nonradiative_capture_eV": null, "emission_peak_if_radiative_eV": null, "emission_width_at_300_K_eV": null}}, "ground_state": {"method": "r²SCAN", "program": "our DFT code", "energy_above_hull_meV_per_atom": 0, "magnetic_order": "none"}, "notes_on_the_results": {"notes": ["Aligned by the mean electrostatic potential, HSE06's valence-band top lies 0.39 eV below r²SCAN's, and its conduction-band bottom 0.08 eV above r²SCAN's, whose gap is 4.97 eV with the supercell's settings. These values leave out spin–orbit coupling, which narrows the ground state's gap by 0.24 eV. Unless it is said below, a deep level stays put while those edges move, so its depth changes by that edge's shift.", "The level (+1/−1) takes more than one electron at once (negative U), and there the charge 0 lies 0.20 eV higher.", "At a charge of +1, it has 1 H at 1.52 Å, where O had 1 H at 0.97 Å, and lies 0.4 Å off the site, and one H atom has moved 0.9 Å away from the defect's site. At a charge of −1, it has 4 Li at 2.47 to 2.57 Å, where O had 1 H at 0.97 Å and 2 Li at 1.93 Å (of which 1 H is now 3.22 Å away), and lies 4.0 Å off the site, and one H atom has moved 1.7 Å off its site.", "At a charge of 0 the defect can capture an electron from the conduction-band bottom, which frees 2.75 eV. The atoms then rearrange, by 30.1 amu^½ Å in mass-weighted distance, and give 2.12 eV to phonons, so the emission peaks at 0.63 eV. Of that relaxation, 0.19 eV is the correction for the cell's size, mostly for the ions' polarisation beyond it. The motion and its forces are only those within the cell. An atom moves by 1.5 Å or more, so that distance is too long if a like site lies nearer. By the forces that set off that motion, the phonons' mean energy is 38 meV, and so the Huang–Rhys factor is 56. That makes the band 0.67 eV wide at half its height in the cold, and 0.84 eV at 300 K. The two states' parabolas cross 0.05 eV up, which is the classical barrier to capture without light. Any error in HSE06's gap passes into these energies. This capture is at the level (0/−1), 2.70 eV above the valence-band top and 2.75 eV below the conduction-band bottom. That isn't among the levels above, since the state at a charge of 0 misses being stable by 0.20 eV where it comes nearest. In that state, with one unpaired electron and 72% of the atoms' spin on one H, it has 4 Li at 2.31 Å, where O had 1 H at 0.97 Å and 4 Li at 1.93 Å (of which 1 H is now 3.80 Å away), and lies 0.4 Å off the site, and one H atom has moved 3.3 Å away from the defect's site. One pair of parabolas doesn't describe so long a move, so the phonons' energy, the Huang–Rhys factor and the barrier can't be trusted. By these energies so much of what the capture frees goes to phonons that it would hardly give light, so its peak and width are only for information. In our tests in GaN, this method's emission peaks were 0.15 to 0.9 eV too low.", "At a charge of −1 at least one starting structure didn't settle, or rearranged the whole cell, and is left out.", "Cl₂, H₂, I₂ and O₂ are taken as no richer than at 1000 K and 1 bar, and all else is at 0 K. The supercell's shape and volume were held, and the strain around this Cl reaches its images, so the formation energies may be too high or too low.", "At a charge of −1 it has moved so far that it is really an interstitial beside a vacancy. Only the nearest neighbours are listed, so longer bonds may be left out. HSE06 often makes so wide a gap too narrow, by a few tenths of an eV or, in the widest, by over 2 eV, so levels may lie further from one edge or both than is given, and one just inside the true gap may be missed. The edges' error also passes into the formation energies of charged states, and of those with a shallow or localised carrier.", "The remaining notes are on the crystal's structure and ground state.", "The competing phase LiI in space group P6_3mc has its ions in tetrahedra, and isn't the usual form, which is rock salt."], "on_the_method": {"known_error": "Twenty donors' levels were 0.15 eV from measured ones on average, but the seven deeper than 0.1 eV were 0.4 off and the worst 1.4; formation energies were 0.5 eV off for Schottky and Frenkel pairs, nearly all in halides, and a like calculation of neutral oxygen vacancies was 0.8 eV off."}}, "run_times": {"this_property": ["Our DFT code, r²SCAN single point (20 atoms, 24 k-points): 11 s on 4 vCPUs (AMD EPYC).", "Our DFT code, HSE06 single point with band energies (20 atoms, 18 k-points, bands at 2 k-points): 52 s on 16 vCPUs (AMD EPYC).", "Our DFT code, r²SCAN single point with band energies (20 atoms, 64 k-points, bands at 4 k-points): 17 s on 4 vCPUs (AMD EPYC).", "Our DFT code, r²SCAN DFPT Γ-point phonons, permittivity and Born charges with their ground state (20 atoms, 24 k-points, further k-points of its own for the field's response): 28 s on 16 vCPUs (AMD EPYC).", "pydefect, finite-size charge corrections, 10 runs: 2 to 3 s each on 4 vCPUs (Intel Xeon), summing to 21 s.", "Its runs, timed or not, include those on the perfect crystal, and any on an element, but not those behind its hull of competing phases."]}}